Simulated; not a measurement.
{"formula": "Cu2In2Te3S", "space_group": "C2", "property": "pair of antisites", "of": {"defect": "Cu and In on each other's sites", "charge": 0}, "method": {"name": "r²SCAN+rVV10 supercell, relaxed in a fixed cell", "program": "dft", "known_error": "It wasn't checked against measurement; in our tests larger cells changed it by up to 0.52 eV, and may change it by more where the two atoms aren't neighbours or leave their sites."}, "notes": ["Two nearby atoms of unlike elements, from among Cu, In and Te, were exchanged in a supercell of 64 atoms that repeats every 12.1 Å, and all atoms were relaxed in the fixed cell.", "Only the neutral defect was calculated, though in a crystal with a gap a charged one may cost less.", "An element's sites are numbered in the order in which the structure lists them.", "The values leave out spin–orbit coupling.", "The remaining notes are on the crystal's structure and ground state.", "r²SCAN+rVV10 puts Cu's and Ag's filled d levels too high, so such a compound's gap is typically 0.6 to 1.1 eV too narrow, and can close.", "With spin–orbit coupling a gap in r²SCAN+rVV10 is usually too narrow, so it needn't be nearer the real one than the gap without."], "values": {"energy_to_exchange_two_nearby_atoms_eV": 0.73}, "structure": {"cell": {"a": 13.473, "b": 6.014, "c": 6.04, "beta": 116.6}, "sites": [["Cu", "4c", 0.1131, 0, 0.8351], ["In", "4c", 0.1203, 0.4564, 0.3844], ["Te", "2a", 0, 0.759, 0], ["Te", "4c", 0.2492, 0.7257, 0.7884], ["S", "2b", 0, 0.2036, 0.5]], "relaxed_in": "r²SCAN+rVV10", "starting_structure": "a calculated one from the Open Quantum Materials Database"}, "ground_state": {"method": "r²SCAN+rVV10", "program": "dft", "energy_above_hull_meV_per_atom": 20, "magnetic_order": "none"}, "notes_on_the_results": {"notes": ["The cheapest pair that stays exchanged is Cu–In (4.36 Å), whose exchange takes 0.73 eV.", "The mean distance to the atoms that were nearest to each site goes from 2.27 to 2.55 Å with In on Cu's site (1 S) and from 2.73 to 2.51 Å with Cu on In's site (3 Te and 1 S, which end at 2.28 to 2.60 Å).", "The crystal's gap in r²SCAN+rVV10 is 0.43 eV, and the swap leaves no level deep in it, and no free electrons or holes.", "A learned potential (PET-OMat) gave DFT its first guesses, and found no other low minimum by pushing the atoms around this pair, leaving aside any in which it goes back. Also relaxed: Cu–In (4.48 Å), 0.01 eV higher; Cu–In (4.27 Å), 0.01 eV higher; Cu–In (3.90 Å), 0.05 eV higher; Cu–In (4.31 Å), 0.06 eV higher; Cu–In (3.93 Å), 0.07 eV higher. Cu–Te2 (2.57 Å) doesn't count, since on relaxing one of the two atoms goes back to its own site. Further pairs were relaxed only with that potential, which puts In–Te1 (2.82 Å), In–Te2 (2.78 Å), Cu–Te2 (2.58 Å) and Cu–Te1 (2.60 Å) higher, though it can misrank them."]}, "run_times": {"this_property": ["The learned potential PET-OMat, relaxations of a supercell with an antisite pair (64 atoms, 11 defect positions): 39 s on 16 vCPUs (AMD EPYC).", "r²SCAN+rVV10 relaxation in a fixed cell, 5 runs (64 atoms, 8 k-points): from 47 s to 67 s (both of those: 4 steps) on 16 vCPUs, summing to 4.8 min.", "r²SCAN+rVV10 relaxation in a fixed cell, 3 runs (64 atoms, 8 k-points): from 5 s (4 steps) to 12 s (21 steps) on one H100 GPU, summing to 23 s.", "r²SCAN+rVV10 single point, 8 runs (64 atoms): from 63 s to 3.4 min (both of those: 8 k-points, spin-polarised) on 16 vCPUs, summing to 15 min.", "r²SCAN+rVV10 single point, 10 runs (64 atoms): from 5 s (8 k-points, spin-polarised) to 6 s (3×3×3 k-mesh) on one H100 GPU, summing to 59 s.", "r²SCAN+rVV10 single point, 4 runs: from 22 s (8 atoms, 64 k-points) to 5.0 min (64 atoms, 8 k-points, spin-polarised) on 4 vCPUs (Intel Xeon), summing to 11 min.", "Together these used 6.2 vCPU-hours and 82 s of an H100.", "Its runs, timed or not, include those on the perfect crystal."]}}